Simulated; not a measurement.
{"formula": "Hf2Co3Al", "space_group": "P6_3/mmc", "property": "orbital make-up of the electronic states", "method": {"name": "r²SCAN, with Löwdin's projections of the states", "program": "our DFT code", "known_error": "In our tests on 61 crystals, our DFT code and VASP agreed within 0.05 eV on a centre and 1 point on a share nine times in ten, but another choice of orbitals often changes a share by 10 to 60% of itself, and typically moves a centre by 0.1 eV, or by 0.3 for an early metal's d and 0.7 for a metal's p."}, "notes": ["Our DFT code projects the states on free atoms' orbitals, made orthogonal by Löwdin's method, and our own script averages over energy, so counts and shares are approximate.", "A shell's centre is the mean energy of the middle 80% of its filled states, over all its element's atoms, and its marks are the means around their 10% and 90% points. Its count includes its share of the bonds, so a formally empty shell has one too.", "Energies are from the Fermi level, and states are counted down to −12 eV, or −17 for Hf 5d and Al 3p. A shell may have gaps between its marks, so its centre is a mean and needn't be a level. Weight in a distant band can pull a mark far out, and the centre too.", "Densities of states are of both spins, and are converged to about 5%, except beside narrow peaks and in dips. Those at the Fermi level are averaged over about 0.1 eV, so beside a steep edge they take in its tail.", "The rest of the states lies in shells that aren't named, such as most elements' outer s, or in no orbital, as between the atoms. Most metals' empty p shells aren't projected on, so their neighbours' counts and shares take in part of that weight.", "These states are calculated without spin–orbit coupling, which would split Hf 5d.", "The remaining notes are on the crystal's structure and ground state.", "r²SCAN puts the magnetic metals Cr, Fe and Co too low in energy beside many of their compounds, so one that has been made can seem unstable, most of all where that element is among its competing phases."], "caution": "The crystal's structure or ground state is in some doubt; see the notes after the results.", "values": {"filled_shells": {"Hf 5d": {"electrons_per_atom": 3.1, "centre_eV": -2.6, "lower_mark_eV": -5.0, "upper_mark_eV": -0.8}, "Co 3d": {"electrons_per_atom": 7.9, "centre_eV": -1.84, "lower_mark_eV": -3.4, "upper_mark_eV": -0.5}, "Al 3p": {"electrons_per_atom": 2.5, "centre_eV": -3.46, "lower_mark_eV": -6.1, "upper_mark_eV": -1.0}}, "states_at_the_fermi_level_per_eV_per_atom": 0.83, "mean_states_per_eV_per_atom_in_ranges_from_the_fermi_level": {"−1.5 to 0 eV": 1.22, "−0.3 to 0 eV": 0.67, "0 to 0.3 eV": 0.79, "0 to 1.5 eV": 0.97}, "shares_at_the_fermi_level_percent": {"Co 3d": 53, "Hf 5d": 25, "Al 3p": 10, "the rest": 13}, "states_at_the_fermi_level_per_eV_per_atom_of_its_element": {"Hf 5d": 0.61, "Co 3d": 0.88, "Al 3p": 0.47}}, "structure": {"cell": {"a": 5.029, "c": 7.593}, "sites": [["Hf", "4f", "1/3", "2/3", 0.0599], ["Co", "6h", 0.8279, 0.6558, 0.25], ["Al", "2a", 0, 0, 0]], "relaxed_in": "r²SCAN", "starting_structure": "a calculated one from the Alexandria database"}, "ground_state": {"method": "r²SCAN", "program": "our DFT code", "energy_above_hull_meV_per_atom": 141, "magnetic_order": "antiferromagnetic", "kind_of_order_is_decided_in_this_method": false}, "notes_on_the_results": {"notes": ["Within 1.5 eV of the Fermi level the density of states, per eV and atom and averaged over about 0.1 eV, is highest (1.98) at −0.65 eV. It stays above half of that from −1.03 to −0.38 eV. Within 1.5 eV of the Fermi level it is lowest (0.62) at −0.15 eV.", "The remaining notes are on the crystal's structure and ground state.", "The magnetic order is undecided, since the lowest states are too close to rank with confidence. DFT often gives a metal weak moments that the real one lacks, so this one's may not be real."]}, "run_times": {"this_property": ["Our DFT code, r²SCAN single point with density of states (24 atoms, 140 k-points, 936-point k-mesh for the density of states, spin-polarised): 3.1 min on 16 vCPUs (AMD EPYC)."]}}